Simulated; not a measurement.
{"formula": "Ba2HfO4", "space_group": "I4/mmm", "property": "point defect", "of": {"defect": "Ba vacancy"}, "method": {"name": "HSE06 supercell at one k-point, with the atoms held where r²SCAN left them after a search in PBEsol, and corrected for its size", "program": "VASP 6.6.1, with our DFT code for the band gap and the permittivities, and pydefect 0.10.1 for the correction", "known_error": "This sort of defect wasn't checked systematically, but donors' levels deeper than 0.1 eV were 0.3 eV from measured ones on average, and anion vacancies' 0.5 eV; it binds localised holes less deeply than our study in r²SCAN, by up to 2 eV in the widest gaps."}, "notes": ["Charges from +2 to −2 were calculated, in a supercell of 63 atoms whose images lie 11.1 Å apart. There, at one mean-value k-point, away from Γ, VASP relaxed 27 defect structures with PBEsol, and then, with r²SCAN, the best at each charge that the defect held. A relaxation stops, often at its first step in the second functional, once it is predicted to gain under 4 meV more in the first or 8 meV in the second, and that gain is counted. One that runs out of steps may have up to 50 meV left. The size correction (after Kumagai and Oba) uses a static permittivity of 19 to 34 by axis.", "VASP then ran HSE06 on four of the defect's structures and on the perfect cell, with the atoms held. Those are the states that were stable in r²SCAN or might become so, and the hybrid hasn't tested any other charge. The valence-band top is the perfect cell's highest level, moved by r²SCAN's step from its k-point to the true top, and the gap of 4.9 eV is HSE06's by our DFT code. These values leave out spin–orbit coupling, which hardly changes the ground state's gap.", "At a charge of 0 or above, the vacancy's holes can bond the anions around it in many ways. So further starting structures brought those anions together, or moved one towards the empty site. The most promising new structures, if any, were also relaxed in r²SCAN, and count where it finds them clearly lower. A still lower one isn't ruled out.", "Only the nearest neighbours are listed, so longer bonds may be left out.", "The remaining notes are on the crystal's structure and ground state.", "The gap in r²SCAN is typically 20 to 30% too narrow, by our tests."], "caution": "Some of these results are doubtful; see the notes after them.", "values": {"host_band_gap_eV": 4.85, "stable_charges": [0, -1, -2], "further_charges_may_be_stable": true, "transition_levels": [{"charges": "0/-1", "above_valence_band_eV": null, "below_conduction_band_eV": null}, {"charges": "-1/-2", "above_valence_band_eV": 0.84, "below_conduction_band_eV": 4.01}]}, "structure": {"cell": {"a": 4.166, "c": 13.482}, "sites": [["Ba", "4e", 0, 0, 0.3524], ["Hf", "2a", 0, 0, 0], ["O", "4c", 0, 0.5, 0], ["O", "4e", 0, 0, 0.1561]], "relaxed_in": "r²SCAN", "starting_structure": "a calculated one from the Materials Project"}, "ground_state": {"method": "r²SCAN", "program": "our DFT code", "energy_above_hull_meV_per_atom": 0, "magnetic_order": "none"}, "notes_on_the_results": {"notes": ["A carrier that is widely spread in r²SCAN isn't shown to be localised in the hybrid. In so small a cell its exchange with itself and the size correction then make its level too deep, so that isn't settled. In our tests such acceptors came out 0.15 to 0.35 eV deeper than measured.", "A charge of +2 isn't counted, since its last carriers are probably the band's own, which only so small a cell holds near the defect.", "As the Fermi level rises through the gap, the defect's charge seems to go from +2 to 0, then −1, then −2. (+2/0) isn't settled: at a charge of +1, its electron might trap itself in so polar a crystal, and no distortion that would trap it was calculated. Whatever that state's energy, the charges +2 and 0 cross 0.31 eV above the valence-band top and 4.54 eV below the conduction-band bottom. The charge of 0 may not be stable at all, since the state at a charge of +1 may lie lower. (0/−1) isn't settled, and came out 0.41 eV above the valence-band top and 4.44 eV below the conduction-band bottom. (−1/−2) lies 0.84 eV above the valence-band top and 4.01 eV below the conduction-band bottom.", "Counting from the valence-band top, the study from r²SCAN's energies, in the same gap, has (+2/−1) unsettled at 0.14 eV; (−1/−2) at 1.07 eV. That study's energy at a charge of −1 isn't plain r²SCAN's, whose self-interaction tends to spread a carrier. The trapped hole's energy is taken from its orbital, as calculated in the same structure without that carrier. Not all of that study's levels are settled.", "At a charge of −2, its 9 nearest O (at first 2.65 to 2.95 Å away) move by up to 0.3 Å outwards. At a charge of −1, with one unpaired electron and 76% of the atoms' spin on one O, its 9 nearest O (at first 2.65 to 2.95 Å away) move by up to 0.2 Å outwards. At a charge of 0, one O atom nearby moves 1.3 Å towards the site, and then has 1 O at 1.53 Å. At a charge of +2, one O atom nearby moves 1.7 Å towards the site, and then has 2 O at 1.48 Å, while one other O atom moves 1.2 Å.", "At a charge of +2, HSE06 leaves a force of 1.2 eV/Å, net of any in the perfect cell, on an atom, so that state might gain up to some tenths of an eV by relaxing. With self-interaction taken out, the study in r²SCAN traps a hole 1.07 eV from the valence-band top, at a charge of −1. Methods can differ by half an eV or more on such a carrier, even on one structure.", "HSE06 often makes so wide a gap too narrow, by a few tenths of an eV or, in the widest, by over 2 eV, so levels may lie further from one edge or both than is given, and one just inside the true gap may be missed."]}, "run_times": {"this_property": ["Our DFT code, r²SCAN single point (7 atoms, 72 k-points): 5 s on 4 vCPUs (AMD EPYC).", "Our DFT code, HSE06 single point with band energies (7 atoms, 75 k-points, bands at 6 k-points): 46 s on 16 vCPUs (AMD EPYC).", "Our DFT code, r²SCAN single point with band energies (7 atoms, 147 k-points, bands at 4 k-points): 6 s on 4 vCPUs (AMD EPYC).", "Our DFT code, r²SCAN DFPT Γ-point phonons, permittivity and Born charges with their ground state (7 atoms, 72 k-points, further k-points of its own for the field's response): 35 s on 4 vCPUs (AMD EPYC).", "pydefect, finite-size charge corrections, 32 runs: 2 to 4 s each on 4 vCPUs, summing to 74 s.", "Its runs, timed or not, include those on the perfect crystal, and the semilocal search for the defect's structures."]}}